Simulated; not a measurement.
{"formula": "V2Pd9Ag", "space_group": "P4/mmm", "property": "magnetic ground state among collinear orders", "method": {"name": "r²SCAN", "program": "dft", "known_error": "On metals of V to Ni other than oxides and halides in our tests, it told rightly whether a magnet has a net moment or is an antiferromagnet in 82 of 96, made strong magnets' net moments 14% too large on average, and gave moments to 13 of 22 that have no magnetic order. Its competing phases and elements may have used any of our builds. Put on one zero, their energies agreed within 0.13 meV per atom in nine of ten, but about one magnetic run in fifty ended in another state."}, "notes": ["The moments are spins alone, and a site's is that within a sphere whose radius is about 0.4 of its atom's shortest bond.", "Plain r²SCAN's moments in the antiferromagnetic metals that we tested were about right where the measured ones are large, but 1 to 2 μB too high where those are about 2 μB or less. Plain r²SCAN also gives moments, small or large, to many metals that have no magnetic order."], "caution": "Some of these results are doubtful; see the notes after them.", "values": {"magnetic_order": "antiferromagnetic", "kind_of_order_is_decided_in_this_method": true, "net_moment_μB_per_formula_unit": 0.0, "site_moments_μB": {"V": [1.59, -1.59]}, "list_of_orders": [{"order": "the ground state's order (spins opposed in all of the V–V pairs at 3.89 Å, all at 4.01 Å and all at 7.75 Å)", "energy_meV_per_magnetic_atom": -47}, {"order": "spins opposed in all of the V–V pairs at 3.89 Å, all at 4.01 Å and none at 7.75 Å", "energy_meV_per_magnetic_atom": -45}, {"order": "spins opposed in all of the V–V pairs at 3.89 Å, none at 4.01 Å and none at 7.75 Å", "energy_meV_per_magnetic_atom": -36}, {"order": "spins opposed in all of the V–V pairs at 3.89 Å, none at 4.01 Å and all at 7.75 Å", "energy_meV_per_magnetic_atom": -26}, {"order": "parallel spins", "energy_meV_per_magnetic_atom": 0}]}, "structure": {"cell": {"a": 3.889, "c": 11.763}, "sites": [["V", "2g", 0, 0, 0.3295], ["Pd", "1c", 0.5, 0.5, 0], ["Pd", "2e", 0, 0.5, 0.5], ["Pd", "2h", 0.5, 0.5, 0.3388], ["Pd", "4i", 0, 0.5, 0.1769], ["Ag", "1a", 0, 0, 0]], "relaxed_in": "r²SCAN", "starting_structure": "a calculated one from the Alexandria database"}, "ground_state": {"method": "r²SCAN", "program": "dft", "energy_above_hull_meV_per_atom": 5}, "notes_on_the_results": {"notes": ["By their coarse meshes of k-points, the list's energies can be several meV off.", "Spins are opposed in all of the V–V pairs at 3.89 Å and in all at 4.01 Å.", "This is the lowest state found from 13 collinear starts. The list's distances and energies, per V, are from rougher runs with fewer k-points, on the structure relaxed from parallel spins. With the full k-points, and relaxed only where that promised a gain, this state lies 49 meV per V below parallel spins. Relaxing this order promised next to no gain, so its structure is the one to which the parallel start relaxed. The list leaves out further states, from −16.9 up."]}}